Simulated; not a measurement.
{"formula": "In2Se", "space_group": "P6_3/mmc", "property": "electric field gradients and quadrupole couplings", "method": {"name": "r²SCAN+rVV10", "program": "dft", "known_error": "In our tests on 74 crystals, 83 quadrupole couplings of various elements lay typically 10% from the measured ones, and within 25% four times in five, though small ones can be far off."}, "notes": ["The gradients are for atoms at rest. Vzz is the tensor's principal value of largest size. A coupling is the size of eQVzz/h, for the isotope's tabulated quadrupole moment Q (Stone, IAEA, INDC(NDS)-0833, 2021).", "Spin–orbit coupling is left out, which can move the gradients at and beside In. In our tests it moved some heavy elements' by next to nothing, and Bi's in Bi₂Se₃ by over half."], "caution": "Some of these results are doubtful; see the notes after them.", "structure": {"cell": {"a": 4.132, "c": 11.139}, "sites": [["In", "4f", "1/3", "2/3", 0.0925], ["Se", "2b", 0, 0, 0.25]], "relaxed_in": "r²SCAN+rVV10", "starting_structure": "a calculated one from the Alexandria database"}, "values": {"sites": {"In": {"Vzz_1e21_V_per_m2": -3.17, "asymmetry": 0.0, "Vzz_axis": "along c", "isotope": "115In", "quadrupole_coupling_size_MHz": 59.2, "highest_NQR_line_MHz": 9.86}, "Se": {"Vzz_1e21_V_per_m2": 2.21, "asymmetry": 0.0}}}, "ground_state": {"method": "r²SCAN+rVV10", "program": "dft", "energy_above_hull_meV_per_atom": 74, "magnetic_order": "none"}, "notes_on_the_results": {"notes": ["By Löwdin's projections, In's p orbital along the axis of Vzz holds 0.53 electrons, and the two across it 0.47 each on average. These counts move charge from anions to cations, so they compare only between sites with like neighbours, and to about 0.03 electron. In our tests an imbalance of under 0.2 electron followed the gradient poorly.", "At Se, a coarser mesh of k-points may change the gradient by up to a quarter, or by 0.04 × 10²¹ V/m² where it is small.", "The remaining notes are on the crystal's structure and ground state.", "Another structure of this formula, one from Alexandria in space group P-3m1, lies 25 meV per atom below the crystal."]}, "run_times": {"this_property": ["r²SCAN+rVV10 single point with electric field gradients (6 atoms, 3,200 k-points): 11 s on 16 vCPUs (AMD EPYC).", "r²SCAN+rVV10 single point with electric field gradients (6 atoms, 1,536 k-points): 18 s on 4 vCPUs (AMD EPYC).", "r²SCAN+rVV10 single point (6 atoms, 720 k-points): 14 s on 4 vCPUs (AMD EPYC).", "Together these used 5.1 vCPU-minutes."]}}